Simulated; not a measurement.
{"formula": "HfZr2Ni2Pd2As4", "space_group": "Pm", "property": "plasma frequency and Fermi velocity", "method": {"name": "r²SCAN", "program": "The DFT code and BoltzTraP2 26.3.1", "known_error": "In our tests on 28 metals, its plasma frequencies missed the measured ones by 13% in the median and were mostly too high, most of all in the magnets Fe and FeSn, at 1.7 and 2.6 times the measured."}, "notes": ["BoltzTraP2 interpolated the bands from 774 irreducible k-points. The sums over the Fermi surface are at 300 K, without spin–orbit coupling. The plasma frequency is Drude's, unscreened. All electrons are taken to have one mean free path λ, which isn't calculated. Correlations that make electrons heavier are left out."], "caution": "Some of these results are doubtful; see the notes after them.", "values": {"plasma_frequency_eV": 0.99, "rms_fermi_velocity_1e5_m_per_s": 2.4, "resistivity_times_mean_free_path_1e-16_ohm_m2": 127, "lowest_plasma_frequency_eV": 0.75, "highest_plasma_frequency_eV": 1.14, "resistivity_times_mean_free_path_along_best_axis_1e-16_ohm_m2": 93.2, "resistivity_times_mean_free_path_along_worst_axis_1e-16_ohm_m2": 208}, "structure": {"cell": {"a": 6.595, "b": 3.861, "c": 7.388, "beta": 91.04}, "sites": [["Hf", "1a", 0, 0, 0], ["Zr", "1b", 0.0661, 0.5, 0.6148], ["Zr", "1b", 0.5546, 0.5, 0.4806], ["Ni", "1a", 0.9101, 0, 0.3606], ["Ni", "1b", 0.151, 0.5, 0.2491], ["Pd", "1a", 0.3753, 0, 0.7455], ["Pd", "1b", 0.6774, 0.5, 0.873], ["As", "1a", 0.2755, 0, 0.399], ["As", "1a", 0.7804, 0, 0.6662], ["As", "1b", 0.282, 0.5, 0.9504], ["As", "1b", 0.7826, 0.5, 0.1961]], "relaxed_in": "r²SCAN", "starting_structure": "a calculated one from the Open Quantum Materials Database"}, "ground_state": {"method": "r²SCAN", "program": "dft", "energy_above_hull_meV_per_atom": 12, "magnetic_order": "none"}, "notes_on_the_results": {"notes": ["The plasma frequency is 1.14 eV along b, 1.05 at 4° from [10−1] and 0.75 at 3° from [101], with a root mean square of 0.99. On their own k-mesh, these sums have 0.11 states per eV and atom at the Fermi level.", "The resistivity times λ is 93.2 × 10⁻¹⁶ Ω m² along b, 124 at 4° from [10−1] and 208 at 2° from [101], with a harmonic mean of 127.", "In this method it has few carriers, whose number rests on a slight overlap of the bands, so these figures are only rough."]}, "run_times": {"this_property": ["r²SCAN single point with band energies, 5 runs (11 atoms, 240 k-points): from 24 s (bands at 116 k-points) to 65 s (bands at 774 k-points) on 16 vCPUs (AMD EPYC), summing to 3.3 min.", "BoltzTraP2, band interpolation and Boltzmann transport, 3 runs (11 atoms): from 2 s (3 bands, 116 irreducible k-points) to 5 s (4 bands, 774 irreducible k-points) on 4 vCPUs (AMD EPYC), summing to 10 s.", "Together these used 53 vCPU-minutes."]}}